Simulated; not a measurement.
{"formula": "Ni2P2O7", "space_group": "C2/m", "property": "surface energy and band edges", "of": {"face": "(1 1 -1)", "termination": "2 O, with P at 0.12 Å beneath it as cut"}, "method": {"name": "r²SCAN+U (U = 2.4 eV on Ni) on a slab, with HSE06 for the band edges that are marked so", "program": "dft", "known_error": "Magnets with a gap are untested, and on ten faces of other crystals ionisation energies were on average 0.8 eV too low in r²SCAN and 0.4 eV off in HSE06, and up to 1.7 and 1.1 too low. No slab in those tests had a U."}, "notes": ["The slab was started in the crystal's magnetic order, and no other was tried at the face.", "The band edges are the crystal's own, and leave out the face's states in the gap.", "The moments are sizes, for each element's outermost atoms, however deep those lie. Each is within a sphere whose radius is about 0.4 of its atom's shortest bond, so a change in that bond at the face changes the value by that alone.", "The cut breaks 6.2 Ni–O (2.21 Å) and 6.2 P–O (1.52 Å) bonds per nm², for the two new faces together.", "With a U, the d or f electrons at a face may have several states, and no other was sought.", "The slab is bare and stoichiometric. A learned potential (PET-OMat) chose its cut and starting positions, from which r²SCAN+U relaxed it, with its middle held. A reconstruction may have been missed.", "The remaining notes are on the crystal's structure and ground state.", "A real form can lie above another if it is made at high pressure or temperature. DFT can also misrank two forms, as r²SCAN puts rutile above anatase, and hcp Co above bcc.", "In our tests on oxides of divalent Mn or Ni, the gap in r²SCAN with a U was mostly too narrow, by up to 1.8 eV.", "r²SCAN+U can choose the wrong magnetic order, or give one to a crystal that really has none."], "caution": "Some of these results are doubtful; see the notes after them.", "structure": {"cell": {"a": 6.434, "b": 8.254, "c": 4.472, "beta": 102.87}, "sites": [["Ni", "4g", 0, 0.3135, 0], ["P", "4i", 0.2206, 0, 0.4079], ["O", "2c", 0, 0, 0.5], ["O", "4i", 0.3796, 0, 0.7171], ["O", "8j", 0.2298, 0.154, 0.2234]], "relaxed_in": "r²SCAN+U (U = 2.4 eV on Ni)", "starting_structure": "a calculated one from the Materials Project", "slab": {"atoms": 110, "thickness_A": 18.1, "surface_cell": {"a": 6.97, "b": 9.39, "gamma": 102.0}}}, "values": {"surface_energy_J_per_m2": 1.12, "ionisation_energy_eV": 9.5, "electron_affinity_eV": 5.45, "ionisation_energy_hse06_eV": 10.27, "electron_affinity_hse06_eV": 4.99, "gap_at_face_eV": 2.89, "filled_surface_states_above_valence_top_eV": 0.66, "empty_surface_states_below_conduction_bottom_eV": 0.5, "tensile_surface_stress_averaged_over_directions_N_per_m": 0.8, "outer_atoms_move_out_from_slab_middle_A": {"O": {"least": -0.19, "greatest": 1.04}}, "moment_within_spheres_of_topmost_atoms_μB": {"Ni": 1.63}, "their_moment_within_spheres_in_the_crystal_μB": {"Ni": 1.74}}, "ground_state": {"method": "r²SCAN+U", "program": "dft", "energy_above_hull_meV_per_atom": 10, "magnetic_order": "antiferromagnetic"}, "notes_on_the_results": {"notes": ["Relaxing forms new P–O bonds of 1.57 Å in place of severed ones.", "It moves O atoms by up to 2.2 Å, so the values are of a face that has rearranged, and may no longer end as it was cut.", "Another cut of this face gives 1.1 J/m².", "The remaining notes are on the crystal's structure and ground state.", "The crystal lies 10 meV per atom above another structure of this formula, a measured one (COD 1007247) in space group P2_1/c."]}, "run_times": {"this_property": ["The learned potential PET-OMat, first guess at the structure, which DFT may not use (22 atoms): 9 s on 4 vCPUs (AMD EPYC).", "The learned potential PET-OMat, screening and relaxations of candidate slabs, 4 runs: from 2.5 min (at most 96 atoms, 1 face) to 11 min (at most 200 atoms, 6 faces) on 16 vCPUs (Intel Xeon), summing to 24 min.", "r²SCAN+U relaxation in a fixed cell (66 atoms, 8 k-points, spin-polarised, cell with vacuum, 4 steps): 74 s on 16 vCPUs (Intel Xeon).", "r²SCAN+U single point (66 atoms, 10 k-points, spin-polarised, cell with vacuum): 4 s on one H100 GPU.", "r²SCAN+U single point (22 atoms, 50 k-points, spin-polarised): 28 s on 4 vCPUs (AMD EPYC 7R32).", "r²SCAN+U relaxation in a fixed cell, 7 runs (spin-polarised, cell with vacuum): from 59 s (44 atoms, 12 k-points, 5 steps) to 3.3 min (110 atoms, 8 k-points, 5 steps) on 16 vCPUs (Intel Xeon), summing to 14 min.", "r²SCAN+U single point, 12 runs (spin-polarised): from 11 s (22 atoms, 63 k-points) to 3.3 min (110 atoms, 9 k-points, cell with vacuum) on 16 vCPUs, summing to 15 min.", "r²SCAN+U single point (22 atoms, 60 k-points, spin-polarised): 33 s on 4 vCPUs (Intel Xeon Platinum 8259CL).", "r²SCAN+U single point with band energies, 4 runs (spin-polarised, cell with vacuum): from 3.7 min (66 atoms, 20 k-points, bands at 35 k-points) to 4.3 min (110 atoms, 9 k-points, bands at 17 k-points) on 16 vCPUs (Intel Xeon), summing to 16 min.", "r²SCAN+U single point with band energies, 2 runs (22 atoms, bands at 1 k-point, spin-polarised): 23 s (24 k-points) and 29 s (45 k-points) on 4 vCPUs (Intel Xeon).", "HSE06 single point with band energies (22 atoms, 24 k-points, bands at 5 k-points, spin-polarised): 40 s on 16 vCPUs (AMD EPYC).", "HSE06 single point, 4 runs (spin-polarised, cell with vacuum): from 88 s (44 atoms, 6 k-points) to 7.8 min (66 atoms, 6 k-points) on 16 vCPUs (Intel Xeon), summing to 18 min.", "Together these used 24 vCPU-hours and 4 s of an H100.", "These runs were for 4 cuts of its faces together."]}}